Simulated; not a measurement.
{"formula": "Ca2MgRhO6", "space_group": "P2_1/c", "property": "altermagnetism and spin splitting", "method": {"name": "r²SCAN", "program": "dft", "known_error": "Its classing of a given order agreed with a second analysis for all 137 antiferromagnets in our tests, so it is as sure as the calculated order and structure."}, "notes": ["These values belong to the calculated collinear order, which may well not be the real one, and another order would have others.", "The remaining notes are on the crystal's structure and ground state.", "r²SCAN can choose the wrong magnetic order, or give one to a crystal that really has none."], "caution": "Some of these results are doubtful; see the notes after them.", "structure": {"cell": {"a": 5.367, "b": 5.535, "c": 9.337, "beta": 124.97}, "sites": [["Ca", "4e", 0.2618, 0.0562, 0.7487], ["Mg", "2a", 0, 0, 0], ["Rh", "2d", 0.5, 0, 0.5], ["O", "4e", 0.1692, 0.0252, 0.258], ["O", "4e", 0.2551, 0.6958, 0.0445], ["O", "4e", 0.3562, 0.2135, 0.0484]], "relaxed_in": "r²SCAN", "starting_structure": "a calculated one from the Alexandria database"}, "values": {"is_altermagnet": false, "largest_spin_moment_within_a_sphere_μB": 1.21, "best_other_order_less_best_altermagnet_meV_per_magnetic_atom": -0.6}, "ground_state": {"method": "r²SCAN", "program": "dft", "energy_above_hull_meV_per_atom": 23, "magnetic_order": "antiferromagnetic"}, "notes_on_the_results": {"notes": ["In the calculated order, spins are opposed in all of the Rh–Rh pairs at 5.37 Å and in half at 5.43 Å. The real crystal's pattern can be another.", "It isn't an altermagnet, since a translation takes one spin's atoms to the other's, which makes the two spins' bands the same at every k-point. Of the orders that were searched, the best altermagnet lies within 1 meV per Rh of it, which is too close to rank. That compares the best order of each sort on the structure and k-points of the search's rougher runs, and so leaves out what each gains by relaxing. The two oppose about the same shares of the near pairs of spins, so a list of orders by those shares may show them as one.", "The remaining notes are on the crystal's structure and ground state.", "Without a U, the gap in r²SCAN of a compound with moments on an open d shell can be several times too narrow.", "The ground state leaves out spin–orbit coupling, which is strong on Rh, and can change or remove the moments, and with them the order and any gap."]}}